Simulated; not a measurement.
{"formula": "Ba2OF2", "space_group": "P4_2/mcm", "property": "effective masses", "method": {"name": "r²SCAN without spin–orbit coupling or phonons, as the bare bands' conductivity masses, averaged over each edge's carriers at 300 K", "program": "The DFT code and BoltzTraP2 26.3.1", "known_error": "We have no test on bands as narrow as its holes', whose masses depend strongly on the functional, and whose real carriers often hop as small polarons, while in our tests the electrons' masses of 12 semiconductors were 8% off HSE06's."}, "notes": ["A carrier's mass is the harmonic mean over directions.", "The distance to the next band is the least at one k-point, among the states within 0.1 eV of the edge.", "The remaining notes are on the crystal's structure and ground state.", "The gap in r²SCAN is typically 20 to 30% too narrow, by our tests."], "values": {"electron_mass_mₑ": 0.65, "electron_masses_by_direction_mₑ": {"in the ab plane": 0.72, "along c": 0.55}, "electron_density_of_states_mass_mₑ": 0.64, "effective_density_of_conduction_states_at_300_K_per_cm3": 1.3e+19, "conduction_bottom_at": "Γ", "distance_to_the_next_conduction_band_eV": 1.86, "hole_mass_mₑ": 8.2, "hole_masses_by_direction_mₑ": {"in the ab plane": 11, "along c": 5.5}, "hole_density_of_states_mass_mₑ": 11, "effective_density_of_valence_states_at_300_K_per_cm3": 9.5e+20, "valence_top_at": "Z", "distance_to_the_next_valence_band_eV": 0.0}, "structure": {"cell": {"a": 6.295, "c": 6.29}, "sites": [["Ba", "4i", 0.2121, 0.2121, 0], ["O", "2b", 0, 0, 0.25], ["F", "4e", 0, 0.5, 0.25]], "relaxed_in": "r²SCAN", "starting_structure": "a calculated one from the Open Quantum Materials Database"}, "ground_state": {"method": "r²SCAN", "program": "dft", "energy_above_hull_meV_per_atom": 100, "magnetic_order": "none"}, "notes_on_the_results": {"notes": ["Two bands meet at the valence top, to within 5 meV.", "The remaining notes are on the crystal's structure and ground state.", "The crystal's relaxation began in space group C2/m with 10 atoms in the primitive cell, and ended within 0.03 Å of the higher symmetry of space group P4_2/mcm.", "Another structure of this formula, one from Alexandria in space group Ibam, lies 25 meV per atom below the crystal."]}, "run_times": {"this_property": ["r²SCAN single point with band energies (10 atoms, 36 k-points, bands at 63 k-points): 33 s on 4 vCPUs (Intel Xeon).", "r²SCAN single point with band energies, 4 runs (10 atoms, 36 k-points): from 5 s (bands at 145 k-points) to 22 s (bands at 296 k-points) on 16 vCPUs (Intel Xeon), summing to 55 s.", "BoltzTraP2, band interpolation and Boltzmann transport (10 atoms, 7 bands, 464 irreducible k-points): 5 s on 4 vCPUs (Intel Xeon).", "Together these used 17 vCPU-minutes."]}}